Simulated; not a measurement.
{"formula": "CoGaRhO4", "space_group": "P4_122", "property": "band gap", "method": {"name": "HSE06, without phonons or spin–orbit coupling", "program": "dft", "known_error": "In our tests on 44 magnetic insulators of 3d metals, HSE06 missed the measured gap, mostly an edge of absorption, by 0.7 eV on average, and was usually too wide."}, "notes": ["HSE06's band edges were sought on its k-mesh, at points where the ground state's bands lie at or near their edges, and where its own levels pointed to a narrower gap. So a place that symmetry doesn't fix is usually taken from those bands, and is only rough.", "Excitations within a partly filled d shell can absorb light far below this gap.", "Coordinates of k are in the reciprocal axes of the conventional cell.", "The remaining notes are on the crystal's structure and ground state.", "r²SCAN+U can choose the wrong magnetic order, or give one to a crystal that really has none."], "structure": {"cell": {"a": 5.971, "c": 8.431}, "sites": [["Co", "4c", 0.2536, 0.2536, 0.375], ["Ga", "4a", 0, 0.2431, 0], ["Rh", "4b", 0.5, 0.2429, 0], ["O", "8d", 0.0161, 0.2428, 0.7636], ["O", "8d", 0.2432, 0.4702, 0.9917]], "relaxed_in": "r²SCAN+U (U = 2.3 eV on Co)", "starting_structure": "a calculated one from the Open Quantum Materials Database"}, "values": {"band_gap_eV": 3.51, "gap_type": "indirect", "valence_top_at": "near k = (0.25, 0.25, 0)", "conduction_bottom_at": "A", "least_direct_gap_eV": 3.59, "least_direct_gap_at": "M", "sizes_of_the_largest_moments_within_atomic_spheres_μB": {"Co": 2.53}}, "ground_state": {"method": "r²SCAN+U", "program": "dft", "energy_above_hull_meV_per_atom": 0, "band_gap_eV": 1.98, "magnetic_order": "antiferromagnetic"}, "run_times": {"this_property": ["HSE06 single point with band energies (28 atoms, 32 k-points, bands at 1 k-point, spin-polarised): 1.7 min on 16 vCPUs (AMD EPYC)."]}}